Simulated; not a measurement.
{"formula": "LiTlZrSe3", "space_group": "P2_1/m", "property": "refractive index and optical absorption", "method": {"name": "r²SCAN+rVV10 by independent particles, moved to HSE06's gap, without excitons, local fields, phonons or spin–orbit coupling", "program": "dft", "known_error": "In our tests on 54 crystals with direct gaps over 1.2 eV, it missed the refractive index measured below the gap by 3% on average, while Abbe numbers were about a quarter too high, and absorption near the edge was often only half the measured."}, "notes": ["If p, d or f levels of Tl form a band edge, spin–orbit coupling mixes them, which can brighten a weak or forbidden transition, though not one that parity forbids, and can shrink the spread between polarisations.", "The onsets share the error of HSE06's gap. In our tests on 150 semiconductors to which it gave 1 to 4 eV, HSE06 missed the measured gap by 0.3 eV on average, and was up to about 1 eV too narrow in ionic ones.", "Coordinates of k are in the reciprocal axes of the conventional cell.", "The remaining notes are on the crystal's structure and ground state.", "Without spin–orbit coupling, a narrow gap in r²SCAN+rVV10 of a compound of Sb, Te, Hg or Tl can be too wide as well as too narrow."], "caution": "Some of these results are doubtful; see the notes after them.", "values": {"refractive_index_at_long_wavelengths": 2.91, "electronic_permittivity": 8.49, "refractive_index_at_589_nm": 3.69, "refractive_index_at_589_nm_by_polarisation": {"at 4° from a": 3.13, "nearly perpendicular to the ab plane": 3.52, "along b": 4.36}, "birefringence_at_long_wavelengths": 0.223, "birefringence_at_589_nm": 1.227, "abbe_number": null, "onset_of_direct_absorption_at_1_per_μm_eV": 1.71, "onset_above_band_gap_eV": 0.34, "onset_of_direct_absorption_at_10_per_μm_eV": 2.11, "direct_absorption_at_589_nm_per_μm": 9.4, "efficiency_of_an_ideal_solar_cell_0.5_μm_thick_by_direct_absorption_percent": 23.6}, "structure": {"cell": {"a": 8.693, "b": 3.936, "c": 9.276, "beta": 107.16}, "sites": [["Li", "2e", 0.0735, 0.25, 0.1027], ["Tl", "2e", 0.2131, 0.25, 0.7601], ["Zr", "2e", 0.6793, 0.25, 0.6551], ["Se", "2e", 0.1233, 0.25, 0.3814], ["Se", "2e", 0.5398, 0.25, 0.3452], ["Se", "2e", 0.7759, 0.25, 0.9491]], "relaxed_in": "r²SCAN+rVV10", "starting_structure": "a calculated one from the Alexandria database"}, "ground_state": {"method": "r²SCAN+rVV10", "program": "dft", "energy_above_hull_meV_per_atom": 40, "magnetic_order": "none"}, "notes_on_the_results": {"notes": ["Every transition is moved up by 0.36 eV, which makes the least direct gap 1.40 eV, as in HSE06. The band gap in HSE06 is 1.37 eV, and without phonons nothing is absorbed between the two.", "The transition across r²SCAN+rVV10's least direct gap, at the zone-boundary point k = (0.5, 0, −0.5), is forbidden or nearly so: its Kane energy 2|p|²/m is under 0.01 eV. The first transition at that point whose mean Kane energy is 1 eV or more lies 0.70 eV higher.", "Direct absorption that is under 1 per μm, but can still matter in a thick piece, begins at the least direct gap of 1.40 eV.", "Some polarisation reaches 1 per μm at 1.67 eV, and at 2.05 eV all of them do, a spread of 0.39 eV. The first polarisation lies along b and the last perpendicular to the ab plane, 90° apart.", "Up to 8 eV, the mean ε₂, smoothed by 0.1 eV, has peaks of 2.8 at 2.2 eV, 13 at 3.1 eV and 10 at 5.8 eV.", "Light of 589 nm lies above the direct gap, so the index there is the real part of a complex one, which we haven't tested and which can change fast with the wavelength. The mean index rises by 0.3900 from 656 to 486 nm, for an Abbe number of 6.9, which doesn't count, since the crystal absorbs at or near those wavelengths.", "Sunlight (AM1.5G) offers 34.0 mA/cm² above the band gap of 1.37 eV, of which a film 500 nm thick on a mirror, with no reflection at its front, absorbs 24.1. With only the radiative loss of a perfect absorber with that gap, a film's efficiency would be 23.6%.", "Spin–orbit coupling, which is left out, narrows the band gap by 0.05 eV, but hardly changes the least direct one."]}, "run_times": {"this_property": ["HSE06 single point with band energies (12 atoms, 48 k-points, bands at 6 k-points): 44 s on 16 vCPUs (Intel Xeon).", "r²SCAN+rVV10 single point with independent-particle optics (12 atoms, 60 k-points, 30-point k-mesh for the optics, 142 bands, k·p interpolation between the k-points): 2.0 min on 4 vCPUs (Intel Xeon).", "r²SCAN+rVV10 single point with independent-particle optics (12 atoms, 60 k-points, 1 k-point for the optics, 29 empty bands): 52 s on 4 vCPUs (Intel Xeon).", "Together these used 23 vCPU-minutes."]}}